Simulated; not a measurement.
{"formula": "LaY2", "space_group": "P-3m1", "property": "orbital make-up of the electronic states", "method": {"name": "r²SCAN, with Löwdin's projections of the states", "program": "our DFT code", "known_error": "In our tests on 61 crystals, our DFT code and VASP agreed within 0.05 eV on a centre and 1 point on a share nine times in ten, but another choice of orbitals often changes a share by 10 to 60% of itself, and typically moves a centre by 0.1 eV, or by 0.3 for an early metal's d and 0.7 for a metal's p."}, "notes": ["Our DFT code projects the states on free atoms' orbitals, made orthogonal by Löwdin's method, and our own script averages over energy, so counts and shares are approximate."], "caution": "Some of these results are doubtful; see the notes after them.", "values": {"filled_shells": null, "shares_at_the_fermi_level_percent": null}, "structure": {"cell": {"a": 3.661, "c": 9.033}, "sites": [["La", "1a", 0, 0, 0], ["Y", "2d", "1/3", "2/3", 0.3358]], "relaxed_in": "r²SCAN", "starting_structure": "a calculated one from the Alexandria database"}, "ground_state": {"method": "r²SCAN", "program": "our DFT code", "energy_above_hull_meV_per_atom": 37, "magnetic_order": "antiferromagnetic", "kind_of_order_is_decided_in_this_method": false}, "notes_on_the_results": {"notes": ["A run for this analysis departs from the ground state's: a moment differs by 0.21 μB. So one of the two isn't converged, or they are in different states. For that reason its figures, which follow, don't count as the crystal's values. Filled states per atom, of the shells that this analysis covers, with their centre, and in brackets their mean energies around the 10% and the 90% mark: La 5d, 2.5 electrons at −0.95 eV (−1.87 to −0.21); La 4f, 0.1 electrons at −0.51 eV (−1.31 to −0.08); Y 4d, 1.9 electrons at −0.80 eV (−1.86 to −0.14). Energies are from the Fermi level, and states are counted down to −12 eV, or −17 for La 5d and Y 4d. A shell may have gaps between its marks, and a little weight in a distant band can pull either one far out. The d shells of La and Y are wide enough to take in part of their neighbours' states, so their counts can be too high. The f shell of La is empty in the free atom, so what is counted in it is mixed in from other states, and depends much on the projection.", "A run for this analysis departs from the ground state's: a moment differs by 0.21 μB. So one of the two isn't converged, or they are in different states. For that reason its figures, which follow, don't count as the crystal's values. States at the Fermi level, per eV and per atom of each element: La 5d 0.793, La 4f 0.092 and Y 4d 0.893. So the states there are 27% La 5d, 3% La 4f, 62% Y 4d and 8% in other orbitals. The d shells of La and Y are wide enough to take in part of their neighbours' states, so their shares can be too high. The f shell of La is empty in the free atom, so its share depends much on the projection. All the states, of both spins, per eV and atom: 0.966 at the Fermi level. Below it they average 1.597 over 0.3 eV and 1.330 over 1.5 eV, and above it 1.327 and 1.628. Within 1.5 eV of the Fermi level, and averaged over about 0.1 eV, that density is highest (1.99) at +0.85 eV. It is lowest (0.97) at the Fermi level.", "The remaining notes are on the crystal's structure and ground state.", "The magnetic order is undecided, since the lowest states are too close to rank with confidence. DFT often gives a metal weak moments that the real one lacks, so this one's may not be real.", "In its magnetic order, a distortion strains the crystal by up to 1.4% and shifts atoms by up to 0.02 Å, which is averaged out in the structure that is given."]}, "run_times": {"this_property": ["Our DFT code, r²SCAN single point with density of states, 4 runs (6 atoms, 3,564-point k-mesh for the density of states, spin-polarised): from 2.9 min (600 k-points) to 7.7 min (2,025 k-points) on 16 vCPUs (AMD EPYC), summing to 20 min."]}}